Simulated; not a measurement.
{"formula": "Si3N4", "space_group": "Fd-3m", "property": "point defect", "of": {"defect": "O on N's site"}, "method": {"name": "r²SCAN supercell at one k-point, searched from several starting structures in PBEsol, relaxed in VASP, given its energies by single points in our DFT code, corrected for its size, and set against HSE06's band edges", "program": "VASP 6.6.1 for the supercells' structures, with our DFT code for their energies, our DFT code for the band edges and the permittivity, and pydefect 0.10.1 for the correction", "known_error": "Twenty donors' levels were 0.15 eV from measured ones on average, but the seven deeper than 0.1 eV were 0.4 off and the worst 1.4; formation energies were 0.5 eV off for Schottky and Frenkel pairs, nearly all in halides, and a like calculation of neutral oxygen vacancies was 0.8 eV off. All those tests but the oxygen vacancies' had VASP's energies for the supercells, and not our DFT code's. The cells weren't relaxed again in our DFT code, which would usually change the energies only slightly."}, "notes": ["Charges from +1 to −1 were calculated, in a supercell of 84 atoms whose images lie 9.5 Å apart. There, at one mean-value k-point, away from Γ, VASP relaxed eleven defect structures with PBEsol, and then, with r²SCAN, the best at each charge that the defect held. A relaxation stops, often at its first step in the second functional, once it is predicted to gain under 4 meV more in the first or 8 meV in the second, and that gain is counted. One that runs out of steps may have up to 50 meV left. The size correction (after Kumagai and Oba) uses a static permittivity of 12.0.", "The remaining notes are on the crystal's structure and ground state.", "The gap in r²SCAN is typically 20 to 30% too narrow, by our tests."], "caution": "Some of these results are doubtful; see the notes after them.", "structure": {"origin_choice": 2, "cell": {"a": 7.73}, "sites": [["Si", "8a", 0.125, 0.125, 0.125], ["Si", "16d", 0.5, 0.5, 0.5], ["N", "32e", 0.2574, 0.2574, 0.2574]], "relaxed_in": "r²SCAN", "starting_structure": "a calculated one from the Open Quantum Materials Database"}, "values": {"host_band_gap_eV": 4.75, "stable_charges": [1, -1], "transition_levels": [{"charges": "+1/-1", "above_valence_band_eV": 4.47, "below_conduction_band_eV": 0.28}], "formation_energy_with_fermi_level_at_valence_band_top_eV": {"+1": -1.29, "-1": 7.66}, "formation_energy_with_fermi_level_in_mid_gap_eV": 1.08, "growth_for_these_energies": {"favours_the_defect": "most", "chemical_potentials_from_elements_at_0_K_eV": {"O": -5.23, "N": -1.96}, "in_equilibrium_with": ["elemental Si", "solid Si₂ON₂ from the Materials Project"]}}, "ground_state": {"method": "r²SCAN", "program": "our DFT code", "energy_above_hull_meV_per_atom": 161, "magnetic_order": "none"}, "notes_on_the_results": {"notes": ["Aligned by the mean electrostatic potential, HSE06's valence-band top lies 0.69 eV below r²SCAN's, and its conduction-band bottom 0.05 eV above r²SCAN's, whose gap is 4.02 eV with the supercell's settings. Unless it is said below, a deep level stays put while those edges move, so its depth changes by that edge's shift.", "The formation energies and levels are from single points in our DFT code with r²SCAN, at the same k-point, on the structures that VASP relaxed: the perfect cell's and the defect's at charges of +1, 0 and −1. The elements' energies are our DFT code's too, as the chemical potentials are. The structures, the spins and the orbitals that decide which states count are VASP's. So are r²SCAN's own gap and band edges above.", "The level (+1/−1) takes more than one electron at once (negative U), and there the charge 0 lies 0.24 eV higher by a hydrogen-like estimate.", "At a charge of +1, it has 4 Si at 1.78 to 1.99 Å, where N had 4 Si at 1.77 to 1.88 Å. At a charge of −1, it has 3 Si at 1.80 to 1.85 Å, where N had 4 Si at 1.77 to 1.88 Å (of which 1 Si is now 2.77 Å away), and one Si atom has moved 0.8 Å away from the defect's site.", "N₂ and O₂ are taken as no richer than at 1000 K and 1 bar, and all else is at 0 K. With the Fermi level less than 1.29 eV above the valence-band top its energy is below zero, so it would form until it had pushed the Fermi level back.", "Only the nearest neighbours are listed, so longer bonds may be left out. HSE06 often makes so wide a gap too narrow, by a few tenths of an eV or, in the widest, by over 2 eV, so levels may lie further from one edge or both than is given, and one just inside the true gap may be missed. The edges' error also passes into the formation energies of charged states, and of those with a shallow or localised carrier.", "The remaining notes are on the crystal's structure and ground state.", "The crystal lies 161 meV per atom above another structure of this formula, a measured one (COD 2102550) in space group P6_3/m."]}, "run_times": {"this_property": ["Our DFT code, r²SCAN single point (14 atoms, 5×5×5 k-mesh): 6 s on 4 vCPUs (AMD EPYC).", "Our DFT code, HSE06 single point with band energies (14 atoms, 4×4×4 k-mesh, bands at 1 k-point): 15 s on 16 vCPUs (AMD EPYC).", "Our DFT code, r²SCAN single point with band energies (14 atoms, 6×6×6 k-mesh, bands at 4 k-points): 5 s on 4 vCPUs (AMD EPYC).", "Our DFT code, r²SCAN DFPT Γ-point phonons, permittivity and Born charges with their ground state (14 atoms, 5×5×5 k-mesh, further k-points of its own for the field's response): 12 s on 16 vCPUs (AMD EPYC).", "pydefect, finite-size charge corrections, 13 runs: 2 to 3 s each on 4 vCPUs (AMD EPYC), summing to 29 s.", "Our DFT code, r²SCAN single point, 4 runs (84 atoms, 1 k-point): from 11 s (charged cell) to 34 s (spin-polarised) on 4 vCPUs (Intel Xeon), summing to 71 s.", "Its runs, timed or not, include those on the perfect crystal, and any on an element, but not those behind its hull of competing phases."]}}